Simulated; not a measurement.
{"formula": "PbInPuCl6", "space_group": "P-31c", "property": "magnetic ordering temperature, exchange couplings and magnons", "method": {"name": "r²SCAN+U (U = 1 eV on Pu) fit to collinear orders' energies, with a classical Monte Carlo", "program": "The DFT code and UppASD 6.0.2", "known_error": "Our tests had too few crystals with such spins to give its error."}, "notes": ["These values belong to the calculated collinear order, which may well not be the real one, and another order would have others.", "The couplings are from the energies of collinear orders, with the relaxed crystal held. 9 runs were made, in cells of up to 36 atoms. The k-meshes have 9 to 18 points. The order's distortion, which is averaged out of the structure, is left out of these runs too. It lowers the calculated order, so the model can understate that order's stability and its ordering temperature.", "The remaining notes are on the crystal's structure and ground state.", "Without spin–orbit coupling, the gap in r²SCAN+U of a compound of Pb, Bi or Po can be far wider than the real one, as it is in PbTe and Bi₂Te₃.", "With spin–orbit coupling a gap in r²SCAN+U is usually too narrow, so it needn't be nearer the real one than the gap without.", "r²SCAN+U can choose the wrong magnetic order, or give one to a crystal that really has none."], "caution": "Some of these results are doubtful; see the notes after them.", "values": {"curie_temperature_K": null}, "structure": {"cell": {"a": 7.422, "c": 12.991}, "sites": [["Pb", "2c", "1/3", "2/3", 0.25], ["In", "2b", 0, 0, 0], ["Pu", "2d", "2/3", "1/3", 0.25], ["Cl", "12i", 0.0162, 0.3712, 0.6325]], "relaxed_in": "r²SCAN+U (U = 1 eV on Pu)", "starting_structure": "a calculated one from the Alexandria database"}, "ground_state": {"method": "r²SCAN+U", "program": "dft", "energy_above_hull_meV_per_atom": 43, "magnetic_order": "ferromagnetic", "kind_of_order_is_decided_in_this_method": false}, "notes_on_the_results": {"notes": ["The fit is too poor for any of the figures below to be given as a value. Such a misfit comes from couplings of more than two spins, from orbitals that are filled differently in different orders, or from longer couplings than could be fitted.", "They are fitted to E = −Σ J e·e over pairs of unit vectors, so a positive J favours parallel spins. There are 2 couplings, out to 7.8 Å, which take in those of longer bonds. The fit misses the energies by 0.00 meV per spin, where those energies span 0.05 meV per spin. The spins are Pu 5.0 μB, by the orders' net moments. Spin–orbit coupling is left out, and the functional describes the f moments of Pu badly, so what follows may be far from the truth.", "No coupling reaches 0.01 meV, so its spins are as good as free, and there are no values.", "The remaining notes are on the crystal's structure and ground state.", "The ground state's moments on plutonium are the spins alone, without the orbital moments that spin–orbit coupling brings. The real moments on plutonium, and their order, may be quite different, or they may vanish.", "The magnetic order is undecided, since the lowest states are too close to rank with confidence. The spins lie 7.4 Å or more apart and hardly couple, so they would be paramagnetic at all but the lowest temperatures.", "The gap depends on the order: in r²SCAN+U and on the same k-points, another state, with opposed spins and no net moment, has a gap that is 0.06 eV wider.", "An order of the f orbitals strains the crystal by up to 0.3% and shifts atoms by up to 0.02 Å, which is averaged out in the structure that is given."]}, "run_times": {"this_property": ["r²SCAN+U single point, 2 runs (18 atoms, 18 k-points, spin-polarised): 79 s to 2.0 min each on 4 vCPUs (Intel Xeon).", "r²SCAN+U single point, 7 runs (36 atoms, spin-polarised): from 58 s (9 k-points) to 1.8 min (12 k-points) on 16 vCPUs, summing to 8.9 min.", "Together these used 2.6 vCPU-hours."]}}